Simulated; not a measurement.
{"title": "Selective deposition: a molecule's loss from a full layer of AcOH [acetic acid] on a disordered RuO₂ layer on Ru(0001), with 3.8 OH per nm² (a model of ruthenium's native oxide), by H₂ [hydrogen]", "notation": "A star marks what is bound to the surface. Where an atom or a bond is called the face's, it may be the layer's.", "scope": "Only a few sorts of loss were searched, and “the by-product” is whatever leaves the layer. The co-reactant has to react within the layer. Any that splits elsewhere on the metal and diffuses in is left out. No other isomer of what leaves was searched.", "series": [{"series": "Selective deposition: a molecule's loss from a layer of AcOH [acetic acid] on each surface, by H₂ [hydrogen]", "what_changes": "the surface"}, {"series": "Selective deposition: a molecule's loss from a layer of each inhibitor on a disordered RuO₂ layer on Ru(0001), with 3.8 OH per nm² (a model of ruthenium's native oxide), by H₂ [hydrogen]", "what_changes": "the inhibitor"}, {"series": "Selective deposition: a molecule's loss from a layer of AcOH [acetic acid] on a disordered RuO₂ layer on Ru(0001), with 3.8 OH per nm² (a model of ruthenium's native oxide), by each co-reactant", "what_changes": "the co-reactant"}], "method": {"slab": "The slab has 3 atomic layers of the metal, of which the lowest is held at the bulk's places, under 16 formula units of RuO₂ that a learned potential cooled from 1400 K. r²SCAN+rVV10 chose the places of three split water molecules, and then relaxed shaken forms and the potential's annealed ones, until 60 further shakes gained under 0.02 eV. It carries a layer of C₂H₃O₂ from AcOH, held by O–Ru bonds, in place of some of the face's OH (AcOH + OH* → C₂H₃O₂* + H₂O), with 6 in the cell, or 3.8 per nm². Learned potentials proposed that packing, and it's full by our own criterion. For each sort of loss up to three molecules were tried, from the half that the potential finds better held (or the nearest pairs, for a disulfide), and the easiest is given. A weaker one may go sooner, and the last ones later. For this record DFT relaxed all but the 25 held atoms of the slab's 162 (Ru₉₁C₁₂H₁₈O₄₁), in a periodic cell of 13.49 by 13.49 Å at 120° (1.57 nm²) that is 27.5 Å high.", "dft": "Plane-wave PAW DFT, with a cutoff of 540 eV (around which the plane waves fade out), the single k-point (0.25, 0.25), Gaussian smearing of 0.2 eV and a dipole correction. Each gas is one molecule in a box, at the same cutoff. Structures were converged on r²SCAN+rVV10's own forces, to 0.03 eV/Å unless a doubt says otherwise, by our optimiser, in which a learned potential only chooses the next point. Each energy is then a single point with a search for lower electronic states, magnetic ones included. The values in optB88-vdW, rev-vdW-DF2 and RPBE are such single points on r²SCAN+rVV10's structures, and not those methods' own minima or saddles. RPBE has no dispersion term, so can put a state that dispersion binds, as it does a large adsorbed molecule, far too high.", "search_for_poses": "The bound state is the lowest unreacted one that the searches for reactions met, so only places near the reacting sites were tried.", "search_for_reactions": "The sorts of reaction were chosen by rule, from the molecule's groups and the face's sites. Each was searched with the potential PET-MAD (PET-MAD-S 1.6, learned from r²SCAN without spin), with D3(BJ) added, from many docked starts at a few sites of each kind, by climbing from half-made bonds and by driving them. DFT followed the likeliest paths of the likeliest sorts, going by their tops and by how firmly their products are held. A product is its own path's, and a lower one may lie at another site. A saddle has a negative curvature in DFT, and was followed down on both sides. No barrier was searched for between the gas, the bound state and a path's own start. A lower path, or another reaction altogether, may exist.", "warnings": "The optimiser's points go through the program's interface for dynamics, which can warn of a trajectory's energy whenever the search jumps to an unrelated structure. A real change of electronic state at a given structure shows against its single point, and is then listed as a doubt.", "states": "All of these are r²SCAN+rVV10's, unless a key names another method. An atom's number is its place in the cell, and a bonded neighbour is any atom within about 1.3 times the sum of the covalent radii, which at a saddle can be a mere contact. Energies count from the surface before the step, with any arriving gas far away. An imaginary wavenumber is from DFT's curvature along a direction that the optimiser's model gave, so its size is a lower limit. Atoms' moments are Hirshfeld's. Where a molecule has no bound empty level, its LUMO is a state of its box. A d band's centre is taken from 10 eV below the Fermi level to 5 eV above. The dipole is the whole cell's, and is positive where its positive end is on top. Lists of vibrations hold the other atoms still, and so can give a smaller imaginary one. Positions are those of the molecule and the atoms that hold it, with the vacuum along +z."}, "known_errors": ["This method's transition states missed our check against measurements: r²SCAN+rVV10 put 18 of 19, mostly of small molecules on silicon and metals, lower against the gas than experiments do, and was off by 0.38 eV on average (76% of their mean size, or 3.7 decades in a rate at 250 °C), and rev-vdW-DF2 by 0.30 eV (59%). A second check judged r²SCAN+rVV10's mean errors by pass marks that we fixed beforehand. Its measurements are mostly of small molecules, and its desorptions mostly of weakly bound ones, near 200 K. The 55 free-energy barriers to desorption from metals were 22% off, mostly too high, which passes, but is no better than guessing one value for all (rev-vdW-DF2 was 30% off, mostly too low, and misses). Without Au and Ag r²SCAN+rVV10's error is 32%, which would miss. The 31 on bare oxides and graphite were 18% off, which passes (rev-vdW-DF2 was 29% off, and misses). The 20 prefactors of desorption were 1.5 decades off, mostly too high, which only just passes, but is no better than guessing one value for all. The 16 free-energy barriers to a first reaction on metals were 26% off, mostly too low, which misses (rev-vdW-DF2 was 26% off, mostly too low, and misses). The 14 free-energy barriers to a layer's decomposition on metals were 51% off, mostly too high, which misses, and is no better than guessing one value for all (rev-vdW-DF2 was 50% off, and misses). The worst was four times too high, in a perfect layer that left its fragments no free site, and 3 more layers gave no value. The 10 chances that a precursor reacts at a collision were 4.2 decades off, too high in 8, which misses, and is no better than guessing one value for all (rev-vdW-DF2 was 4.0 decades off, too high in 8, and misses). About half of those references are our estimates from the dose that saturates a face, whereas the calculation is for its best site. The 12 chances that H₂ or CH₄ reacts at a collision with a metal were 1.6 decades off, too high in 12, which passes (rev-vdW-DF2 was 1.0 decades off, too high in 10, and passes). The 43 full layers' densities were 27% off, which misses. On metals the outcome was right for 42 of 43 molecules that react on heating, and 18 of 27 that leave whole, which misses. Another 5 of its slowest cases hadn't ended. No rate was checked for a precursor of Mo, Ru or Hf, on a native oxide, or for any precursor on a layer.", "Outside the rates, energies are electronic ones, extrapolated to no smearing, with no zero-point, thermal or entropy terms and no spin–orbit coupling. They hold for this slab and coverage, and the slab's size wasn't varied for this case.", "The layer is one small, perfect patch, and its neighbours' rearranging adds noise to every energy. A molecule beside a gap, a step or an earlier loss may go much sooner. One that has made further bonds to the face or to its neighbours, which this layer leaves out, may go much later.", "These are calculated steps on ideal slabs, and no forecast of whether or where a film grows, even where the methods agree. A rule that we built on such steps called 22 of 50 published cases of selective deposition rightly (44%), where always saying “no selectivity” gets 25."], "doubts": ["Some of these results are doubtful; see the notes after them."], "binding": {"value": {"quantity": "adsorption energy, which is negative where it binds. With its sign turned it's the barrier to desorption, if none lies in the way of adsorption", "eV": {"r²SCAN+rVV10": -0.2, "optB88-vdW": -0.12, "rev-vdW-DF2": -0.13, "RPBE": 0.28}, "agreement": "The slab's 3 methods with dispersion agree on the sign, and span 0.08 eV, or 40% of r²SCAN+rVV10's value. RPBE, without dispersion, has the opposite sign to r²SCAN+rVV10."}, "held_by": "no bond or hydrogen bond, going by distances", "shortest_distances_Å": {"its H to the face's Ru": 1.95}, "its_most_stretched_bond": "H–H, by 7%", "states": {"the surface alone": {"bonded_neighbours_Å": {"Ru76": "O120 1.84, O102 1.97, O99 1.98, O93 2.13, Ru65 2.65, Ru64 3.10"}, "bader_charges_e": {"Ru76": 1.21}, "moments_muB": {"cell": -1.7, "Ru76": -0.61}, "work_function_eV": 4.45, "d_band_centres_from_the_fermi_level_eV": {"Ru76": -1.71}, "cell's_moment_by_method_muB": {"r²SCAN+rVV10": 1.7, "rev-vdW-DF2": 0.4, "optB88-vdW": 0.5, "RPBE": 0.6}, "dipole_e_Å": 0.7}, "the free molecule": {"bonded_neighbours_Å": {"H163": "H164 0.74", "H164": "H163 0.74"}, "bader_charges_e": {"H163": 0.0, "H164": 0.0}, "homo_lumo_gap_eV": {"r²SCAN+rVV10": 10.91}}, "the bound molecule": {"bonded_neighbours_Å": {"Ru76": "O120 1.85, O99 1.98, O102 2.03, O93 2.15, H164 1.95, H163 1.99, Ru65 2.71", "H163": "H164 0.79, Ru76 1.99", "H164": "H163 0.79, Ru76 1.95"}, "bader_charges_e": {"Ru76": 1.21, "H163": 0.09, "H164": 0.0, "sum over the atoms from the gas": 0.09}, "moments_muB": {"cell": -2.44, "Ru76": -0.41, "H163": 0.0, "H164": 0.0}, "work_function_eV": 4.42, "dipole_e_Å": 0.73}}, "vibrations": {"method": "r²SCAN+rVV10, harmonic, with imaginary wavenumbers written as negative", "moving_atoms": "H2O", "zero_point_energy_less_the_reactants_eV": 0.15, "wavenumbers_per_cm": [3614, 1138, 706, 566, 548, 452, 446, 401, 317]}, "positions_Å": "Ru65 7.98 -1.66 10.18; Ru76 8.57 -2.37 12.73; O93 9.35 -0.91 11.36; O99 8.06 -3.93 13.84; O102 9.74 -3.89 12.08; O120 7.64 -1.24 13.87; H163 10.35 -1.94 13.52; H164 9.92 -2.20 14.13"}, "notes_on_the_binding": ["In optB88-vdW the atoms' moments differ much from r²SCAN+rVV10's in the surface alone and the bound molecule.", "In rev-vdW-DF2 the atoms' moments differ much from r²SCAN+rVV10's in the surface alone and the bound molecule.", "In RPBE the atoms' moments differ much from r²SCAN+rVV10's in the surface alone and the bound molecule."], "reactions": [{"sort": "the group's replacement by the co-reactant", "equation": "C₂H₃O₂* + H₂ → AcOH + H*", "reacting_bonds": {"where_the_path's_search_began": "at a Ru atom bonded to four O and one Ru, for the first molecule that was tried", "bonds_to_form": ["H164–O123"], "bonds_to_break": ["H163–H164"], "pairs_that_the_search_drew_together": ["H163–Ru84"], "bonds_free_to_break_or_stay": ["O123–Ru87", "O124–Ru81"]}, "outcome": "One saddle was found on the path.", "values": [{"quantity": "barrier, from the bound molecule to the highest saddle", "eV": {"r²SCAN+rVV10": 0.76, "optB88-vdW": 0.83, "rev-vdW-DF2": 0.79, "RPBE": 0.77}, "agreement": "The slab's 3 methods with dispersion span 0.07 eV, or 9% of r²SCAN+rVV10's value."}, {"quantity": "energy of the highest saddle, from the reactants apart", "eV": {"r²SCAN+rVV10": 0.56, "optB88-vdW": 0.71, "rev-vdW-DF2": 0.67, "RPBE": 1.04}, "agreement": "The slab's 3 methods with dispersion agree on the sign, and span 0.15 eV, or 27% of r²SCAN+rVV10's value. RPBE, without dispersion, has the same sign as r²SCAN+rVV10."}, {"quantity": "reaction energy with all the products on the surface, from the reactants apart", "eV": {"r²SCAN+rVV10": 0.56, "optB88-vdW": 0.69, "rev-vdW-DF2": 0.66, "RPBE": 1.01}, "agreement": "The slab's 3 methods with dispersion agree on the sign, and span 0.13 eV, or 23% of r²SCAN+rVV10's value. RPBE, without dispersion, has the same sign as r²SCAN+rVV10."}, {"quantity": "reaction energy with the by-product in the gas, from the reactants apart", "eV": {"r²SCAN+rVV10": 1.23, "optB88-vdW": 1.35, "rev-vdW-DF2": 1.16, "RPBE": 0.31}, "agreement": "The slab's 3 methods with dispersion agree on the sign, and span 0.19 eV, or 15% of r²SCAN+rVV10's value. RPBE, without dispersion, has the same sign as r²SCAN+rVV10."}, {"quantity": "desorption energy of the by-product, which includes the surface's relaxation afterwards, with no barrier searched for", "eV": {"r²SCAN+rVV10": 0.67, "optB88-vdW": 0.65, "rev-vdW-DF2": 0.5, "RPBE": -0.7}, "agreement": "The slab's 3 methods with dispersion agree on the sign, and span 0.17 eV, or 25% of r²SCAN+rVV10's value. RPBE, without dispersion, has the opposite sign to r²SCAN+rVV10."}], "notes": ["In optB88-vdW the atoms' moments differ much from r²SCAN+rVV10's in the surface before the step, the saddle, the path's end, the adsorbed complex and the surface after the step.", "In rev-vdW-DF2 the atoms' moments differ much from r²SCAN+rVV10's in the surface before the step, the saddle, the path's end, the adsorbed complex and the surface after the step.", "In RPBE the atoms' moments differ much from r²SCAN+rVV10's in the surface before the step, the saddle, the path's end, the adsorbed complex and the surface after the step."], "states": [{"state": "the path's start", "is": "a minimum", "energy_eV": -0.14, "lengths_Å": {"H164–O123": 2.51, "H163–H164": 0.75, "H163–Ru84": 2.85, "O123–Ru87": 2.06, "O124–Ru81": 2.07}}, {"state": "the saddle", "is": "a saddle", "energy_eV": 0.56, "lengths_Å": {"H164–O123": 1.13, "H163–H164": 1.1, "H163–Ru84": 1.68, "O123–Ru87": 2.29, "O124–Ru81": 2.14}, "angles_deg": {"H163–H164–O123": 166, "Ru87–O123–H164": 89}, "imaginary_wavenumber_per_cm": 417, "bonded_neighbours_Å": {"Ru81": "O120 1.85, O91 2.03, O90 2.05, O97 2.12, O124 2.14, Ru60 2.73", "Ru84": "H163 1.68, O97 1.94, O100 1.99, O90 2.16, O83 2.28, Ru54 2.68", "Ru87": "O118 1.93, O117 1.95, O96 1.97, O90 2.07, O123 2.29, Ru55 2.55, Ru56 2.61, Ru51 2.65", "O123": "H164 1.13, C122 1.33, Ru87 2.29", "O124": "C122 1.23, Ru81 2.14", "H163": "Ru84 1.68", "H164": "O123 1.13"}, "bader_charges_e": {"Ru81": 1.4, "Ru84": 1.09, "Ru87": 1.23, "O123": -1.17, "O124": -1.18, "H163": -0.26, "H164": 0.51}, "moments_muB": {"cell": -1.69, "Ru81": 0.55, "Ru84": -0.4, "Ru87": 0.07, "O123": 0.0, "O124": 0.01, "H163": 0.0, "H164": 0.0}, "work_function_eV": 4.33, "dipole_e_Å": 0.8}, {"state": "the path's end", "is": "a minimum", "energy_eV": 0.56, "lengths_Å": {"H164–O123": 1.05, "H163–H164": 1.26, "H163–Ru84": 1.64, "O123–Ru87": 2.4, "O124–Ru81": 2.16}, "bonded_neighbours_Å": {"Ru81": "O120 1.85, O91 2.04, O90 2.05, O97 2.11, O124 2.16, Ru60 2.73", "Ru84": "H163 1.64, O97 1.93, O100 1.99, O90 2.16, O83 2.28, Ru54 2.68", "Ru87": "O118 1.93, O117 1.94, O96 1.97, O90 2.07, Ru55 2.55, Ru56 2.61, Ru51 2.64", "O123": "H164 1.05, C122 1.34", "O124": "C122 1.23, Ru81 2.16", "H163": "Ru84 1.64", "H164": "O123 1.05"}, "bader_charges_e": {"Ru81": 1.39, "Ru84": 1.09, "Ru87": 1.2, "O123": -1.19, "O124": -1.19, "H163": -0.23, "H164": 0.57}, "moments_muB": {"cell": -1.6, "Ru81": 0.57, "Ru84": -0.41, "Ru87": 0.08, "O123": 0.0, "O124": 0.01, "H163": 0.0, "H164": 0.0}, "work_function_eV": 4.31, "dipole_e_Å": 0.82}, {"state": "the surface after the step", "is": "a minimum", "lengths_Å": {"H163–Ru84": 1.59}, "bonded_neighbours_Å": {"Ru81": "O120 1.87, O91 2.00, O90 2.05, O97 2.14, O151 2.22, Ru60 2.73", "Ru84": "H163 1.59, O97 1.91, O100 2.00, O90 2.15, O83 2.32, Ru54 2.67", "Ru87": "O118 1.92, O117 1.94, O96 1.98, O90 2.03, Ru55 2.56, Ru56 2.63, Ru51 2.72", "H163": "Ru84 1.59"}, "bader_charges_e": {"Ru81": 1.38, "Ru84": 1.09, "Ru87": 1.22, "H163": -0.1}, "moments_muB": {"cell": -0.47, "Ru81": 0.6, "Ru84": -0.39, "Ru87": 0.79, "H163": 0.0}, "work_function_eV": 4.39, "cell's_moment_by_method_muB": {"r²SCAN+rVV10": 0.5, "rev-vdW-DF2": 0.3, "optB88-vdW": 0.4, "RPBE": 0.5}, "dipole_e_Å": 0.75, "other_bonds_since_the_reactants": "Ru81–O151 formed"}, {"state": "the leaving gas", "is": "a molecule of C₂H₄O₂", "lengths_Å": {"H164–O123": 0.97}, "bonded_neighbours_Å": {"O123": "H164 0.97, C122 1.36", "O124": "C122 1.20", "H164": "O123 0.97"}, "bader_charges_e": {"O123": -1.15, "O124": -1.23, "H164": 0.59}, "homo_lumo_gap_eV": {"r²SCAN+rVV10": 6.05}}], "vibrations_at_its_top": {"method": "r²SCAN+rVV10, harmonic, with imaginary wavenumbers written as negative", "moving_atoms": "C2H5O2", "zero_point_energy_less_the_reactants_eV": 0.09, "wavenumbers_per_cm": [3166, 3111, 3021, 1853, 1647, 1478, 1439, 1388, 1349, 1309, 1228, 1053, 1045, 932, 850, 657, 627, 585, 520, 309, 225, 201, 165, 158, 138, 106, -407]}, "positions_Å": {"the saddle": "Ru54 -2.70 7.77 10.13; Ru60 -1.37 10.09 10.27; Ru81 -0.57 10.50 12.85; O83 -5.10 7.68 12.22; Ru84 -2.94 8.15 12.77; Ru87 -3.98 11.49 12.20; O90 -2.43 10.13 12.06; O91 -0.13 12.33 12.07; O97 -1.24 8.63 13.57; O100 -3.35 6.49 13.77; O120 0.99 10.42 13.84; C121 -2.83 12.06 16.39; C122 -2.57 11.49 15.04; O123 -3.64 11.04 14.41; O124 -1.43 11.43 14.57; H125 -2.02 12.72 16.69; H126 -2.89 11.21 17.09; H127 -3.79 12.56 16.39; H163 -3.86 8.88 13.97; H164 -3.62 9.93 14.16", "the surface after the step": "Ru51 -5.43 12.48 10.18; Ru54 -2.70 7.77 10.14; Ru55 -4.06 10.13 10.03; Ru56 -2.69 12.53 10.19; Ru60 -1.37 10.09 10.29; Ru81 -0.49 10.53 12.84; O83 -5.10 7.68 12.22; Ru84 -2.91 8.19 12.77; Ru87 -3.96 11.45 12.22; O90 -2.38 10.18 12.14; O91 -0.10 12.32 12.02; O96 -5.50 12.69 12.17; O97 -1.19 8.63 13.50; O100 -3.35 6.52 13.76; O117 -5.44 10.33 12.77; O118 -2.69 12.88 12.15; O120 1.15 10.43 13.73; O151 -0.90 11.75 14.64; H163 -3.84 8.97 13.79"}}], "rates": {"about": "Rates are by transition-state theory, from each named method's energies on r²SCAN+rVV10's structures, with a value for each temperature. The spread is the range of the methods' logarithms. rev-vdW-DF2 and optB88-vdW are close kin, so their agreement shows little. Gases are ideal, with their translation, rigid rotation, symmetry number and spin. Calculated vibrations are r²SCAN+rVV10's harmonic ones, of the whole molecule and of the surface's light atoms that it engages. A small imaginary one counts as real, and any under 50 cm⁻¹ is raised to that. Every site is taken to cover 0.2 nm², to match the calculated one, to ignore its neighbours and to trap each molecule that strikes it while it's empty. Desorption follows from that by detailed balance. “At once” marks a constant over kT/h, about 10¹³ s⁻¹, where this theory fails and no spread is given. A reaction's rate is how fast an unreacted site is converted for good, if that were its only reaction. A layer's group that leaves as a molecule counts as lost only once it's in the gas. The rate includes the wait for a molecule, so it can't exceed the collisions, and methods that all reach that limit may still differ on the barrier. Tunnelling, other conformers and a weakly bound molecule's free gliding are left out, so the spread isn't the whole error. These are single steps on an ideal face, and not rates of growth.", "celsius": [150, 250, 350, 450], "gas_pressure_Pa": 10, "log10_collisions_with_a_site_per_second": [5.3, 5.2, 5.2, 5.1], "the_whole_molecule": {"vibrations": "calculated", "entropy_of_adsorption_J_per_mol_K_at_250_C_and_1_bar": -119, "desorption": {"log10_rate_constant_per_second": {"r²SCAN+rVV10": ["at once", "at once", "at once", "at once"], "rev-vdW-DF2": ["at once", "at once", "at once", "at once"], "optB88-vdW": ["at once", "at once", "at once", "at once"]}}, "log10_share_of_sites_taken_if_it_did_not_react": {"r²SCAN+rVV10": [-8.8, -9.1, -9.3, -9.4], "rev-vdW-DF2": [-9.6, -9.8, -9.8, -9.9], "optB88-vdW": [-9.7, -9.8, -9.8, -9.9], "spread": [0.9, 0.7, 0.5, 0.5]}}, "reactions": [{"equation": "C₂H₃O₂* + H₂ → AcOH + H*", "vibrations": "calculated", "over_its_transition_state_from_the_bound_molecule": {"log10_prefactor_per_second_at_250_C": 12.3, "arrhenius_activation_energy_eV_at_250_C": {"r²SCAN+rVV10": 0.7, "rev-vdW-DF2": 0.73, "optB88-vdW": 0.77}, "log10_rate_constant_per_second": {"r²SCAN+rVV10": [4.0, 5.6, 6.7, 7.5], "rev-vdW-DF2": [3.6, 5.3, 6.4, 7.2], "optB88-vdW": [3.2, 4.9, 6.1, 7.0], "spread": [0.8, 0.7, 0.6, 0.5]}}, "log10_reverse_rate_constant_per_second": {"r²SCAN+rVV10": ["at once", "at once", "at once", "at once"], "rev-vdW-DF2": ["at once", "at once", "at once", "at once"], "optB88-vdW": ["at once", "at once", "at once", 13.1]}, "desorption_of_its_by_product": {"log10_prefactor_per_second_at_250_C": 18.5, "arrhenius_activation_energy_eV_at_250_C": {"r²SCAN+rVV10": 0.65, "optB88-vdW": 0.63}, "log10_rate_constant_per_second": {"r²SCAN+rVV10": [10.7, 12.2, "at once", "at once"], "rev-vdW-DF2": [12.7, "at once", "at once", "at once"], "optB88-vdW": [10.9, 12.4, "at once", "at once"], "spread": [2.0, null, null, null]}}, "log10_chance_that_a_colliding_molecule_reacts_before_it_leaves": {"r²SCAN+rVV10": [-12.8, -9.8, -8.1, -7.1], "rev-vdW-DF2": [-12.2, -10.0, -8.7, -7.8], "optB88-vdW": [-14.2, -11.0, -9.2, -8.1], "spread": [2.0, 1.2, 1.1, 1.0]}, "log10_rate_per_site_per_second": {"r²SCAN+rVV10": [-7.5, -4.6, -3.0, -2.0], "rev-vdW-DF2": [-7.0, -4.8, -3.6, -2.7], "optB88-vdW": [-8.9, -5.8, -4.0, -3.0], "spread": [1.9, 1.2, 1.0, 1.0]}}]}, "notes_on_the_results": {"doubts": ["This is one patch of 1.6 nm², whose sites differ from each other and from other patches', and it has many forms of much the same energy. Its thickness and oxygen content were set, and not calculated. In r²SCAN+rVV10 some of its Ru have weak moments, which weren't checked against a measurement.", "The layer is crowded, in that its weakest molecule gains 0.8 eV less than a lone one in r²SCAN+rVV10. Any one molecule's loss can relieve that, so a fast loss may only thin the layer."]}, "run_times": ["r²SCAN+rVV10 relaxation, with the learned potential PET-MAD choosing the steps, 4 runs (156 to 162 atoms): 1,440 to 6,766 s each on 16 vCPUs (AMD EPYC, Intel Xeon).", "r²SCAN+rVV10 single point, with a search for lower electronic states, 9 runs (156 to 164 atoms): 1,062 to 3,622 s each on 16 vCPUs (AMD EPYC, Intel Xeon).", "r²SCAN+rVV10 relaxation of a molecule in the DFT code, with the learned potential PET-MAD choosing the steps, 2 runs (2 to 8 atoms): 13 to 28 s each on 8 vCPUs (AMD EPYC).", "r²SCAN+rVV10 single point of a molecule in the DFT code, with a search for lower electronic states, 2 runs (2 to 8 atoms): 18 to 28 s each on 8 vCPUs (AMD EPYC).", "search for the step's paths with the learned potential PET-MAD and D3(BJ) (164 atoms): 4,437 s on 32 vCPUs (AMD EPYC).", "a run of the DFT code that needed more memory, 7 runs (162 to 164 atoms): 1,403 to 7,124 s each on 16 vCPUs (AMD EPYC, Intel Xeon).", "r²SCAN+rVV10 search for saddles and their ends in the DFT code, with the learned potential PET-MAD choosing the steps (164 atoms): 7,392 s on 32 vCPUs (Intel Xeon).", "r²SCAN+rVV10 relaxation, with the learned potential PET-MAD choosing the steps, 2 runs (164 atoms): 1,183 to 1,340 s each on 32 vCPUs (AMD EPYC).", "anneals by molecular dynamics, and relaxations with a learned potential, and not DFT (156 atoms): 22 s on one shared H100.", "rev-vdW-DF2 single point of a molecule in the DFT code, with a search for lower electronic states, 2 runs (2 to 8 atoms): 10 to 65 s each on 8 vCPUs (AMD EPYC, Intel Xeon).", "optB88-vdW single point of a molecule in the DFT code, with a search for lower electronic states, 2 runs (2 to 8 atoms): 10 to 65 s each on 8 vCPUs (AMD EPYC, Intel Xeon).", "RPBE single point of a molecule in the DFT code, with a search for lower electronic states, 2 runs (2 to 8 atoms): 6 to 11 s each on 8 vCPUs (AMD EPYC).", "rev-vdW-DF2 single point, with a search for lower electronic states (162 atoms): 2,607 s on 16 vCPUs (Intel Xeon).", "optB88-vdW single point, with a search for lower electronic states (162 atoms): 754 s on 16 vCPUs (AMD EPYC).", "RPBE single point, with a search for lower electronic states (162 atoms): 1,030 s on 16 vCPUs (Intel Xeon).", "rev-vdW-DF2 single points on 4 structures in the DFT code, with a search for lower electronic states (164 atoms): 3,171 s on 16 vCPUs (AMD EPYC).", "optB88-vdW single points on 4 structures in the DFT code, with a search for lower electronic states (164 atoms): 2,668 s on 16 vCPUs (AMD EPYC).", "RPBE single points on 4 structures in the DFT code, with a search for lower electronic states (164 atoms): 2,809 s on 16 vCPUs (AMD EPYC).", "r²SCAN+rVV10 force constants by finite differences in the DFT code, 4 runs (162 to 164 atoms): 2,494 to 8,776 s each on 32 vCPUs (AMD EPYC, Intel Xeon).", "r²SCAN+rVV10 force constants by finite differences in the DFT code, 3 runs (156 to 162 atoms): 1,739 to 4,690 s each on 16 vCPUs (AMD EPYC).", "r²SCAN+rVV10 force constants by finite differences in the DFT code, 2 runs (2 to 8 atoms): 25 to 616 s each on 8 vCPUs (AMD EPYC, Intel Xeon)."]}